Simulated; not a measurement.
{"material": "amorphous SiO₂/largely crystalline HfO₂ with an oxide layer of 75% Tm and 25% In", "family": "dipole layers between amorphous silica and largely crystalline hafnia", "design": {"dopant": "Tm", "codopant": "In", "share": 25}, "added_cations_1e14_per_cm2": {"In": 1.81, "Tm": 5.44}, "method": "Learned potentials made this structure. NEP89 quenched the two films, and PET-MAD relaxed them, and then, with every mass set to 25 u, melted the middle of the stack at 5000 K, held it at 3200 K for 4.5 ps, cooled it to 1400 K in 9 ps and then to 100 K, and relaxed it. r²SCAN in our DFT code at 500 eV (PAW, Γ point, dipole correction) then relaxed it for up to 12 steps, towards 0.12 eV/Å. Atoms tagged 0 stayed where the potentials put them, and those tagged 2 moved as one body. The undoped stacks' and crystalline oxides' values were calculated beforehand in our DFT code, with the same PAW files. A threshold shift is the vacuum step of a blank, which is the same stack with a layer of HfO₂, less this stack's. The learned potential is poor for open 4f shells, so it melted Lu in place of Tm, and only the DFT relaxation tells the two apart. There Tm is trivalent, with its 4f electrons held in the core, so their levels are left out of the gap.", "check_against_measurements": "This method missed its check: for six elements, differences between mean shifts were 0.32 V off, where 0.25 was allowed and predicting no change gives 0.44. That supports a large change's direction, and not its size. The other quantities are unchecked. No measured shift was compared for In. No measured shift was compared for Tm.", "limits": "There is no silicon channel, gate metal or fixed charge, and the layer was put at the interface by hand. The potentials have no explicit long-range electrostatics. PET-MAD's energies favour large dipoles more than r²SCAN's do, so it probably exaggerates differences between layers. The slab's free faces can set its gap. The melt's height is fixed by an assumed volume for each oxide, which the added thickness mostly repeats.", "note": "This is one small glass. Its step scatters from glass to glass by 0.6 to 1.2 V, depending on the layer, so only the mean of many is a prediction. A state's shares are as our DFT code divides it among the atoms, and another division would give other shares.", "caution": "Some of these results are doubtful; see the notes after them.", "zero_of_the_shifts": "The blank only adds HfO₂ to HfO₂, which should shift nothing, yet its vacuum step lies 0.26 ± 0.05 V from that of the stack with no layer, for an unknown cause. So the zero of these shifts is unsure by about that much, and those from the blank were mostly more negative than the measured ones. This layer's mean shift is negative from the blank and positive from the stack with no layer, so the calculation doesn't show which way it moves a threshold.", "threshold_shift_of_all_cells_V": {"mean": -0.171, "standard_error": 0.075, "cells": 128, "mean_from_the_stack_with_no_layer": 0.094}, "r2SCAN": {"vacuum_step_hafnia_less_silica_eV": -2.015, "slab_gap_eV": 3.941, "highest_filled_state_shares": {"O": 0.95, "Si": 0.04, "Hf": 0.0, "In": 0.0, "Tm": 0.01}, "lowest_empty_state_shares": {"O": 0.57, "Si": 0.05, "Hf": 0.06, "In": 0.28, "Tm": 0.05}, "threshold_shift_V": 0.371, "largest_force_left_eV_per_angstrom": 0.826, "dopants": {"In": {"effective_coordination_number": 4.74, "oxygen_bond_angstrom": 2.106, "share_of_its_oxygens_on_Si": 0.5, "share_of_its_oxygens_on_Hf": 0.5}, "Tm": {"effective_coordination_number": 4.89, "oxygen_bond_angstrom": 2.199, "share_of_its_oxygens_on_Si": 0.58, "share_of_its_oxygens_on_Hf": 0.38}}, "Si_O_Si_bridges": 41, "oxygens_on_one_Si": 14, "O_O_bonds": 0}, "structure_from_the_learned_potentials": {"cell_angstrom": [10.5, 10.5, 29.0], "elements": "O O O O O O Si Si Si O O O Si O Si Si Si Si O O O O O Si O O O Si O O Si O O O Si O O O Si O O Si O O O O O Si Si O Si O O O O O Si O O Si O Si O Si Si Si O O Si O O O O Hf Hf O Hf Hf O O Hf O O O Hf O O O O O O O Hf O Hf O O O O O Hf Hf O O O Hf Hf Hf O Hf O Hf O O O Hf O Hf O O O O O Hf O O O O O Hf O O Hf O Hf O O O Hf O O Hf Hf O O O In Tm O O Tm Tm O Tm O O O O Tm In O O O Tm", "tags": "11001100000011010001100001110101101101101100000100001011100001010101011112222112122221212122212121222122211211112112121221211112221211111111221211111111111111111111", "positions_angstrom": [[0.587, 3.982, 10.19], [3.4, 5.304, 10.51], [2.245, 6.961, 5.862], [9.739, 0.756, 5.075], [0.378, 1.254, 10.666], [6.621, 9.327, 14.941], [4.377, 3.445, 6.643], [8.325, 4.834, 6.423], [2.793, 5.748, 6.79], [3.972, 4.904, 6.011], [1.731, 2.239, 8.713], [9.006, 8.667, 5.403], [5.012, 10.13, 12.163], [4.972, 0.936, 13.101], [6.05, 4.673, 8.651], [6.878, 8.365, 13.625], [5.438, 9.182, 6.479], [8.047, 7.608, 6.2], [8.058, 1.578, 6.846], [2.152, 5.698, 16.539], [3.94, 7.838, 10.342], [2.16, 9.079, 7.612], [0.265, 2.458, 6.652], [9.608, 6.411, 8.434], [4.755, 3.789, 8.203], [6.877, 3.655, 9.568], [2.239, 9.811, 10.704], [0.66, 10.186, 10.879], [3.973, 8.956, 5.804], [8.784, 3.311, 11.064], [6.451, 1.424, 6.723], [7.262, 0.943, 10.184], [3.851, 4.064, 18.244], [10.213, 9.863, 7.282], [9.746, 4.615, 10.887], [1.15, 3.67, 15.107], [1.187, 9.284, 5.205], [5.626, 6.068, 9.311], [1.574, 5.199, 15.118], [9.506, 5.06, 7.536], [9.28, 5.889, 9.941], [6.047, 2.198, 13.427], [5.422, 9.258, 8.122], [1.712, 4.614, 7.262], [3.032, 2.526, 6.529], [6.487, 8.022, 6.073], [5.645, 2.652, 6.011], [4.039, 6.408, 9.573], [9.346, 2.083, 5.986], [3.34, 6.514, 8.102], [2.411, 8.58, 6.076], [6.914, 4.845, 7.27], [0.252, 9.66, 12.337], [8.411, 7.38, 7.809], [0.041, 9.328, 9.671], [1.063, 1.519, 18.473], [1.348, 2.506, 10.279], [0.404, 7.352, 8.205], [8.251, 6.157, 5.486], [1.647, 2.975, 7.284], [6.047, 0.08, 5.92], [2.876, 8.462, 11.376], [5.942, 1.275, 8.256], [7.356, 2.561, 10.652], [10.173, 9.781, 5.661], [5.95, 0.082, 9.297], [8.738, 3.546, 5.502], [4.956, 10.402, 10.546], [0.667, 8.96, 8.226], [2.352, 2.758, 11.494], [3.671, 9.259, 12.629], [6.261, 9.112, 12.33], [5.614, 6.798, 19.935], [2.04, 4.351, 22.393], [9.037, 4.345, 22.399], [0.288, 0.21, 22.101], [0.293, 6.934, 23.494], [7.313, 7.892, 19.822], [5.515, 9.301, 20.324], [7.291, 5.46, 22.114], [5.407, 0.106, 18.814], [7.291, 0.211, 22.108], [5.542, 5.791, 23.925], [0.272, 2.931, 21.91], [3.789, 1.682, 23.494], [8.995, 9.303, 20.034], [2.038, 0.542, 23.911], [2.09, 0.434, 16.125], [5.537, 2.979, 23.878], [0.473, 9.246, 18.071], [2.048, 8.234, 23.857], [3.807, 8.184, 21.905], [0.284, 1.683, 23.493], [2.838, 5.386, 14.012], [3.798, 6.936, 23.493], [5.582, 1.566, 20.224], [9.044, 8.232, 23.871], [9.214, 1.033, 16.653], [2.044, 5.795, 23.917], [2.031, 2.981, 23.86], [5.543, 9.596, 22.389], [0.294, 8.022, 19.758], [9.04, 0.536, 23.919], [3.792, 0.211, 22.099], [5.548, 8.233, 23.869], [8.691, 10.404, 18.135], [3.745, 7.92, 19.795], [5.543, 4.346, 22.402], [5.55, 4.085, 20.218], [3.943, 2.833, 19.819], [3.91, 9.221, 18.194], [7.311, 2.622, 19.733], [5.534, 0.536, 23.916], [5.29, 3.401, 14.194], [0.093, 6.637, 18.105], [7.287, 1.682, 23.501], [0.172, 4.085, 18.26], [9.039, 9.596, 22.392], [7.499, 6.61, 18.147], [9.046, 5.789, 23.923], [3.797, 2.932, 21.912], [2.054, 9.339, 20.182], [3.795, 5.458, 22.109], [2.191, 10.417, 18.024], [3.77, 6.52, 18.384], [6.888, 9.153, 18.182], [0.283, 6.201, 14.865], [9.03, 2.98, 23.876], [7.285, 2.929, 21.916], [2.041, 9.6, 22.385], [9.065, 6.747, 20.156], [0.289, 5.457, 22.108], [5.526, 5.371, 18.41], [0.039, 1.015, 14.374], [0.193, 2.733, 19.766], [9.026, 4.014, 20.291], [0.934, 8.683, 14.69], [7.018, 1.161, 18.213], [2.113, 5.329, 18.461], [2.059, 3.815, 20.177], [0.287, 8.182, 21.908], [7.295, 6.936, 23.5], [9.023, 5.332, 18.718], [7.297, 8.181, 21.911], [7.337, 4.089, 18.335], [8.817, 8.831, 16.513], [0.16, 7.812, 16.344], [2.087, 4.838, 11.957], [1.858, 7.358, 11.946], [3.706, 1.244, 18.589], [6.867, 7.79, 16.382], [10.467, 7.497, 13.058], [5.603, 5.914, 16.47], [1.678, 10.402, 13.943], [6.254, 6.933, 14.097], [9.071, 1.51, 19.608], [10.356, 5.34, 12.206], [6.417, 2.732, 11.937], [8.628, 0.086, 14.754], [4.914, 5.33, 14.613], [7.326, 1.56, 14.146], [8.499, 8.322, 13.522], [1.915, 6.754, 19.968], [0.548, 2.005, 16.15]]}, "structure_after_r2SCAN": {"cell_angstrom": [10.5, 10.5, 29.0], "elements": "O O O O O O Si Si Si O O O Si O Si Si Si Si O O O O O Si O O O Si O O Si O O O Si O O O Si O O Si O O O O O Si Si O Si O O O O O Si O O Si O Si O Si Si Si O O Si O O O O Hf Hf O Hf Hf O O Hf O O O Hf O O O O O O O Hf O Hf O O O O O Hf Hf O O O Hf Hf Hf O Hf O Hf O O O Hf O Hf O O O O O Hf O O O O O Hf O O Hf O Hf O O O Hf O O Hf Hf O O O In Tm O O Tm Tm O Tm O O O O Tm In O O O Tm", "tags": "11001100000011010001100001110101101101101100000100001011100001010101011112222112122221212122212121222122211211112112121221211112221211111111221211111111111111111111", "positions_angstrom": [[0.692, 3.986, 10.166], [3.454, 5.347, 10.551], [2.245, 6.961, 5.862], [9.739, 0.756, 5.075], [0.442, 1.267, 10.766], [6.851, 8.874, 15.021], [4.377, 3.445, 6.643], [8.325, 4.834, 6.423], [2.793, 5.748, 6.79], [3.972, 4.904, 6.011], [1.731, 2.239, 8.713], [9.006, 8.667, 5.403], [5.324, 9.839, 12.183], [5.38, 0.616, 13.143], [6.05, 4.673, 8.651], [7.064, 8.025, 13.658], [5.438, 9.182, 6.479], [8.047, 7.608, 6.2], [8.058, 1.578, 6.846], [2.517, 6.047, 16.44], [3.837, 7.904, 10.227], [2.16, 9.079, 7.612], [0.265, 2.458, 6.652], [9.608, 6.411, 8.434], [4.755, 3.789, 8.203], [6.828, 3.642, 9.605], [2.249, 9.895, 11.31], [0.632, 10.202, 11.078], [3.973, 8.956, 5.804], [8.874, 3.228, 10.872], [6.451, 1.424, 6.723], [7.358, 0.874, 10.06], [4.132, 3.359, 18.063], [10.213, 9.863, 7.282], [9.804, 4.55, 10.806], [1.941, 3.656, 15.989], [1.187, 9.284, 5.205], [5.632, 6.082, 9.307], [2.131, 5.065, 15.212], [9.506, 5.06, 7.536], [9.329, 5.879, 9.942], [6.529, 1.805, 13.377], [5.422, 9.258, 8.122], [1.712, 4.614, 7.262], [3.032, 2.526, 6.529], [6.487, 8.022, 6.073], [5.645, 2.652, 6.011], [4.044, 6.426, 9.554], [9.346, 2.083, 5.986], [3.34, 6.514, 8.102], [2.411, 8.58, 6.076], [6.914, 4.845, 7.27], [-0.035, 9.599, 12.42], [8.411, 7.38, 7.809], [0.297, 9.353, 9.734], [1.455, 0.808, 18.458], [1.409, 2.489, 10.281], [0.404, 7.352, 8.205], [8.251, 6.157, 5.486], [1.647, 2.975, 7.284], [6.047, 0.08, 5.92], [2.993, 8.418, 11.49], [5.942, 1.275, 8.256], [7.431, 2.482, 10.558], [10.173, 9.781, 5.661], [5.998, 0.031, 9.25], [8.738, 3.546, 5.502], [5.167, 10.211, 10.598], [0.667, 8.96, 8.226], [2.482, 2.764, 11.428], [3.985, 8.994, 12.706], [6.503, 8.747, 12.314], [5.949, 6.098, 19.848], [2.366, 3.6, 22.286], [9.363, 3.594, 22.292], [0.614, -0.541, 21.995], [0.619, 6.184, 23.388], [7.654, 7.195, 19.716], [5.837, 8.597, 20.226], [7.617, 4.709, 22.008], [5.756, -0.584, 18.71], [7.617, -0.54, 22.002], [5.868, 5.04, 23.819], [0.598, 2.18, 21.804], [4.115, 0.931, 23.388], [9.336, 8.588, 19.896], [2.364, -0.209, 23.805], [2.48, -0.153, 16.102], [5.862, 2.228, 23.772], [0.856, 8.525, 17.997], [2.374, 7.484, 23.751], [4.133, 7.433, 21.799], [0.61, 0.932, 23.387], [3.286, 4.956, 14.013], [4.124, 6.186, 23.387], [5.928, 0.877, 20.085], [9.369, 7.481, 23.765], [9.779, 0.28, 16.471], [2.37, 5.044, 23.811], [2.357, 2.23, 23.754], [5.869, 8.846, 22.283], [0.609, 7.257, 19.641], [9.365, -0.214, 23.812], [4.118, -0.54, 21.993], [5.874, 7.482, 23.762], [9.056, 9.699, 17.945], [4.087, 7.187, 19.689], [5.868, 3.595, 22.295], [5.85, 3.387, 20.094], [4.235, 2.175, 19.674], [4.252, 8.499, 18.111], [7.658, 1.887, 19.602], [5.86, -0.215, 23.81], [5.938, 2.901, 14.393], [0.405, 5.834, 17.971], [7.613, 0.932, 23.394], [0.372, 3.25, 18.127], [9.364, 8.845, 22.285], [7.794, 5.886, 18.083], [9.372, 5.038, 23.816], [4.123, 2.181, 21.806], [2.393, 8.592, 20.101], [4.121, 4.708, 22.003], [2.555, 9.705, 17.977], [4.129, 5.757, 18.31], [7.202, 8.469, 18.118], [0.789, 5.769, 14.603], [9.356, 2.229, 23.77], [7.611, 2.179, 21.809], [2.367, 8.85, 22.279], [9.402, 6.029, 20.062], [0.615, 4.706, 22.002], [5.893, 4.673, 18.319], [0.745, 0.952, 14.338], [0.518, 2.028, 19.694], [9.333, 3.298, 20.206], [0.794, 8.496, 14.653], [7.39, 0.454, 18.061], [2.435, 4.714, 18.11], [2.373, 3.117, 20.075], [0.613, 7.431, 21.802], [7.621, 6.186, 23.394], [9.331, 4.609, 18.617], [7.623, 7.43, 21.804], [7.663, 3.353, 18.215], [9.146, 7.996, 16.628], [0.547, 7.257, 16.274], [2.182, 4.774, 11.996], [1.988, 7.316, 12.073], [4.044, 0.536, 18.511], [7.174, 7.202, 16.334], [10.551, 7.214, 13.015], [5.958, 5.312, 16.398], [2.107, 9.969, 14.011], [6.502, 6.527, 14.028], [9.42, 0.797, 19.471], [10.376, 5.197, 12.17], [6.621, 2.553, 11.939], [9.362, -0.269, 14.312], [5.387, 4.805, 14.51], [7.883, 1.102, 13.801], [8.67, 7.971, 13.516], [2.226, 6.0, 19.75], [1.037, 1.609, 16.295]]}, "notes_on_the_results": {"known_limit": "Where our DFT code holds a lanthanide's 4f shell in the core, it uses pslibrary's PAW files with an added f projector. That projector was set by agreement with VASP, so a repeat in VASP isn't wholly independent. "}, "run_times": ["melt and quench of 2 cells with the learned potential PET-MAD, 64 runs (164 atoms): 2,062 to 6,628 s each on 4 vCPUs (AMD EPYC, Intel Xeon).", "r²SCAN relaxation in our DFT code, 128 runs (164 atoms): 166 to 1,168 s each on 16 vCPUs (AMD EPYC, Intel Xeon).", "HSE06 single point in our DFT code, 4 runs (164 atoms): 522 to 1,091 s each on 16 vCPUs (AMD EPYC, Intel Xeon)."]}